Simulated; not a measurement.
{"material": "amorphous Al₀.₅Si₀.₅O₁.₂₇N₀.₃₂ on 4H-SiC", "family": "amorphous insulators on GaN and silicon carbide", "design": {"channel": "4H-SiC", "host": "Al", "guest": "Si", "share": 0.5, "nitrogen": 0.2}, "what": "one periodic stack of amorphous Al₀.₅Si₀.₅O₁.₂₇N₀.₃₂ and 4H-SiC(0001), with two interfaces", "formula": "Al22C120H24N16O65Si142", "method": "Quenched from the melt with the learned potential PET-MAD, and partly relaxed in r²SCAN with the channel's inner planes held. The barriers use this stack's line-up, HSE06 edges for the channel, and dielectric-dependent PBE0 edges for the vibrating glass. The channel is two mirrored halves, whose backs are capped with hydrogen and face each other across a gap.", "check_against_measurements": {"summary": "Barriers for holes were compared with 18 photoemission values from three groups, mostly of simple oxides on GaN. A change of insulator within one group's values was 0.63 eV off, against 1.03 eV for predicting no change, but among the metal oxides alone it was hardly better than predicting no change. Barriers for electrons failed the same check (1.6 eV off, no better than no change), and oxynitrides, the interface's own dipole and the other properties are unchecked.", "properties": {"barrier for holes": {"bar": "missed, with an error in a change of 0.63 eV, where 0.5 was allowed and predicting no change gives 1.03", "least_change_taken_as_resolved": "0.65 eV"}}, "failed": {"barrier for electrons": "an error in a change of 1.63 eV, against a bar of 0.50 and 1.60 for predicting no change"}}, "known_limit": "Against 12 measured cases on GaN and SiC, ten of this method's conduction edges were within about 0.8 eV, as often high as low. MgO's was about 3 eV too low, and that of an oxide of Al and Ti 1.5 eV too high. So a change in the barrier for electrons between insulators was no better than predicting none.", "caveats": ["By our own rule, a cell is partly crystallised if its cations' strongest Bragg peak is over half a perfect crystal's. Glassy ones have 0.15 to 0.4 of it, and some lie between.", "The hybrid's gaps of these glasses can miss those of real films by about 2 eV either way. Silica's is 9.9 eV against a measured 8.9 (Afanas'ev and Stesmans, 2000), and MgO's barriers on GaN are 2.3 eV for holes and 0.1 for electrons, against a measured 1.2 and 2.8 (Supardan and colleagues, 2019)."], "against_photoemission": "This very pair wasn't compared. In the check's Al₂O₃ on 4H-SiC, the insulator's conduction edge over the channel's valence edge is 0.82 eV below one group's measured value, and the barrier for holes is 0.71 eV above one group's measured value. In the check's Al₂Hf₂O₇ on 4H-SiC, the insulator's conduction edge over the channel's valence edge is 0.24 eV below one group's measured value, and the barrier for holes is 1.01 eV above one group's measured value. In the check's SiO₂ on 4H-SiC, the insulator's conduction edge over the channel's valence edge is 0.13 eV above one group's measured value, and the barrier for holes is 0.88 eV above one group's measured value. Nitrogen moves the valence edge, and this design may miss by another amount.", "quench_ps": 13.8, "partly_crystallised": false, "strongest_bragg_peak_of_the_cations": 0.167, "barriers_ev": {"electrons": 1.573, "holes": 2.18}, "r2scan_gap_at_one_k_point_ev": 1.552, "largest_force_left_ev_angstrom": 0.04, "structure_from_learned_potential": {"lattice_angstrom": [[9.228, 5.328, 0.0], [-9.228, 5.328, 0.0], [0.0, 0.0, 45.188]], "sites_fractional": [["Si", 0.002, 0.4989, 0.6076], ["Si", 0.168, 0.8341, 0.6068], ["Si", 0.0028, 0.0033, 0.6071], ["Si", 0.171, 0.3351, 0.6071], ["Si", 0.337, 0.6724, 0.6053], ["Si", 0.3398, 0.1685, 0.6068], ["Si", 0.4997, 0.5, 0.6058], ["Si", 0.6644, 0.8267, 0.6076], ["Si", 0.5082, 0.0052, 0.6049], ["Si", 0.6691, 0.3405, 0.61], ["Si", 0.8387, 0.6674, 0.6075], ["Si", 0.8379, 0.169, 0.6085], ["C", 0.1672, 0.6677, 0.5921], ["C", 0.3367, 0.0012, 0.5934], ["C", 0.1721, 0.168, 0.5927], ["C", 0.3351, 0.5034, 0.5926], ["C", 0.5048, 0.8363, 0.5916], ["C", 0.5016, 0.3344, 0.593], ["C", 0.6694, 0.6654, 0.593], ["C", 0.8322, 0.9978, 0.5942], ["C", 0.6724, 0.174, 0.5938], ["C", 0.8359, 0.5001, 0.5934], ["C", 0.0031, 0.8362, 0.5933], ["C", 0.0033, 0.3335, 0.5932], ["Si", 0.1661, 0.6665, 0.5507], ["Si", 0.3334, 0.0001, 0.5509], ["Si", 0.1678, 0.1669, 0.551], ["Si", 0.3331, 0.5004, 0.5508], ["Si", 0.5011, 0.8338, 0.5503], ["Si", 0.5003, 0.3334, 0.551], ["Si", 0.6673, 0.6667, 0.551], ["Si", 0.8327, 0.9994, 0.5516], ["Si", 0.6685, 0.1689, 0.5515], ["Si", 0.8335, 0.4994, 0.5515], ["Si", 0.0004, 0.8336, 0.5512], ["Si", 0.0004, 0.3334, 0.5513], ["C", 0.1667, 0.5, 0.5369], ["C", 0.3333, 0.8333, 0.5369], ["C", 0.1667, 1.0, 0.5369], ["C", 0.3333, 0.3333, 0.5369], ["C", 0.5, 0.6667, 0.5369], ["C", 0.5, 0.1667, 0.5369], ["C", 0.6667, 0.5, 0.5369], ["C", 0.8333, 0.8333, 0.5369], ["C", 0.6667, 1.0, 0.5369], ["C", 0.8333, 0.3333, 0.5369], ["C", 0.0, 0.6667, 0.5369], ["C", 0.0, 0.1667, 0.5369], ["Si", 0.1667, 0.5, 0.495], ["Si", 0.3333, 0.8333, 0.495], ["Si", 0.1667, 1.0, 0.495], ["Si", 0.3333, 0.3333, 0.495], ["Si", 0.5, 0.6667, 0.495], ["Si", 0.5, 0.1667, 0.495], ["Si", 0.6667, 0.5, 0.495], ["Si", 0.8333, 0.8333, 0.495], ["Si", 0.6667, 1.0, 0.495], ["Si", 0.8333, 0.3333, 0.495], ["Si", 0.0, 0.6667, 0.495], ["Si", 0.0, 0.1667, 0.495], ["C", 0.1667, 0.6667, 0.481], ["C", 0.3333, 0.0, 0.481], ["C", 0.1667, 0.1667, 0.481], ["C", 0.3333, 0.5, 0.481], ["C", 0.5, 0.8333, 0.481], ["C", 0.5, 0.3333, 0.481], ["C", 0.6667, 0.6667, 0.481], ["C", 0.8333, 0.0, 0.481], ["C", 0.6667, 0.1667, 0.481], ["C", 0.8333, 0.5, 0.481], ["C", 0.0, 0.8333, 0.481], ["C", 0.0, 0.3333, 0.481], ["Si", 0.1667, 0.6667, 0.4393], ["Si", 0.3333, 0.0, 0.4393], ["Si", 0.1667, 0.1667, 0.4393], ["Si", 0.3333, 0.5, 0.4393], ["Si", 0.5, 0.8333, 0.4393], ["Si", 0.5, 0.3333, 0.4393], ["Si", 0.6667, 0.6667, 0.4393], ["Si", 0.8333, 0.0, 0.4393], ["Si", 0.6667, 0.1667, 0.4393], ["Si", 0.8333, 0.5, 0.4393], ["Si", 0.0, 0.8333, 0.4393], ["Si", 0.0, 0.3333, 0.4393], ["C", 1.0, 0.5, 0.4255], ["C", 0.1667, 0.8333, 0.4255], ["C", 0.0, 0.0, 0.4255], ["C", 0.1667, 0.3333, 0.4255], ["C", 0.3333, 0.6667, 0.4255], ["C", 0.3333, 0.1667, 0.4255], ["C", 0.5, 0.5, 0.4255], ["C", 0.6667, 0.8333, 0.4255], ["C", 0.5, 1.0, 0.4255], ["C", 0.6667, 0.3333, 0.4255], ["C", 0.8333, 0.6667, 0.4255], ["C", 0.8333, 0.1667, 0.4255], ["Si", 1.0, 0.5, 0.3836], ["Si", 0.1667, 0.8333, 0.3836], ["Si", 0.0, 0.0, 0.3836], ["Si", 0.1667, 0.3333, 0.3836], ["Si", 0.3333, 0.6667, 0.3836], ["Si", 0.3333, 0.1667, 0.3836], ["Si", 0.5, 0.5, 0.3836], ["Si", 0.6667, 0.8333, 0.3836], ["Si", 0.5, 1.0, 0.3836], ["Si", 0.6667, 0.3333, 0.3836], ["Si", 0.8333, 0.6667, 0.3836], ["Si", 0.8333, 0.1667, 0.3836], ["C", 0.1667, 0.6667, 0.3696], ["C", 0.3333, 0.0, 0.3696], ["C", 0.1667, 0.1667, 0.3696], ["C", 0.3333, 0.5, 0.3696], ["C", 0.5, 0.8333, 0.3696], ["C", 0.5, 0.3333, 0.3696], ["C", 0.6667, 0.6667, 0.3696], ["C", 0.8333, 0.0, 0.3696], ["C", 0.6667, 0.1667, 0.3696], ["C", 0.8333, 0.5, 0.3696], ["C", 0.0, 0.8333, 0.3696], ["C", 0.0, 0.3333, 0.3696], ["H", 0.1667, 0.6667, 0.3459], ["H", 0.3333, 0.0, 0.3459], ["H", 0.1667, 0.1667, 0.3459], ["H", 0.3333, 0.5, 0.3459], ["H", 0.5, 0.8333, 0.3459], ["H", 0.5, 0.3333, 0.3459], ["H", 0.6667, 0.6667, 0.3459], ["H", 0.8333, 0.0, 0.3459], ["H", 0.6667, 0.1667, 0.3459], ["H", 0.8333, 0.5, 0.3459], ["H", 0.0, 0.8333, 0.3459], ["H", 0.0, 0.3333, 0.3459], ["Si", 0.0004, 0.5084, 0.0005], ["Si", 0.1629, 0.8407, 0.0026], ["Si", 0.9968, 0.017, 0.9954], ["Si", 0.1727, 0.3443, 0.0002], ["Si", 0.3281, 0.6784, 0.001], ["Si", 0.3349, 0.1696, 0.002], ["Si", 0.4981, 0.5019, 0.0023], ["Si", 0.6533, 0.831, 0.9974], ["Si", 0.5001, 0.0079, 0.002], ["Si", 0.6705, 0.3404, 0.0014], ["Si", 0.8316, 0.6732, 0.0005], ["Si", 0.8311, 0.1732, 0.9995], ["C", 0.1632, 0.6724, 0.0156], ["C", 0.3324, 0.0039, 0.0156], ["C", 0.1674, 0.173, 0.0127], ["C", 0.3352, 0.5113, 0.014], ["C", 0.4966, 0.8394, 0.0141], ["C", 0.5006, 0.3369, 0.0152], ["C", 0.663, 0.6708, 0.0138], ["C", 0.826, 0.0017, 0.0111], ["C", 0.6679, 0.1732, 0.0149], ["C", 0.834, 0.5064, 0.0147], ["C", 0.9964, 0.8455, 0.0124], ["C", 0.0013, 0.3383, 0.013], ["Si", 0.166, 0.6672, 0.0566], ["Si", 0.3332, 0.0004, 0.0567], ["Si", 0.166, 0.1669, 0.0553], ["Si", 0.3337, 0.5022, 0.0561], ["Si", 0.4997, 0.8343, 0.0559], ["Si", 0.5005, 0.334, 0.0566], ["Si", 0.6661, 0.6678, 0.0557], ["Si", 0.832, 0.9996, 0.0544], ["Si", 0.6674, 0.1679, 0.0563], ["Si", 0.8335, 0.501, 0.056], ["Si", 0.9989, 0.8362, 0.0551], ["Si", 0.0001, 0.3339, 0.0554], ["C", 0.1667, 0.5, 0.0695], ["C", 0.3333, 0.8333, 0.0695], ["C", 0.1667, 1.0, 0.0695], ["C", 0.3333, 0.3333, 0.0695], ["C", 0.5, 0.6667, 0.0695], ["C", 0.5, 0.1667, 0.0695], ["C", 0.6667, 0.5, 0.0695], ["C", 0.8333, 0.8333, 0.0695], ["C", 0.6667, 1.0, 0.0695], ["C", 0.8333, 0.3333, 0.0695], ["C", 0.0, 0.6667, 0.0695], ["C", 0.0, 0.1667, 0.0695], ["Si", 0.1667, 0.5, 0.1114], ["Si", 0.3333, 0.8333, 0.1114], ["Si", 0.1667, 1.0, 0.1114], ["Si", 0.3333, 0.3333, 0.1114], ["Si", 0.5, 0.6667, 0.1114], ["Si", 0.5, 0.1667, 0.1114], ["Si", 0.6667, 0.5, 0.1114], ["Si", 0.8333, 0.8333, 0.1114], ["Si", 0.6667, 1.0, 0.1114], ["Si", 0.8333, 0.3333, 0.1114], ["Si", 0.0, 0.6667, 0.1114], ["Si", 0.0, 0.1667, 0.1114], ["C", 0.1667, 0.6667, 0.1254], ["C", 0.3333, 0.0, 0.1254], ["C", 0.1667, 0.1667, 0.1254], ["C", 0.3333, 0.5, 0.1254], ["C", 0.5, 0.8333, 0.1254], ["C", 0.5, 0.3333, 0.1254], ["C", 0.6667, 0.6667, 0.1254], ["C", 0.8333, 0.0, 0.1254], ["C", 0.6667, 0.1667, 0.1254], ["C", 0.8333, 0.5, 0.1254], ["C", 0.0, 0.8333, 0.1254], ["C", 0.0, 0.3333, 0.1254], ["Si", 0.1667, 0.6667, 0.1672], ["Si", 0.3333, 0.0, 0.1672], ["Si", 0.1667, 0.1667, 0.1672], ["Si", 0.3333, 0.5, 0.1672], ["Si", 0.5, 0.8333, 0.1672], ["Si", 0.5, 0.3333, 0.1672], ["Si", 0.6667, 0.6667, 0.1672], ["Si", 0.8333, 0.0, 0.1672], ["Si", 0.6667, 0.1667, 0.1672], ["Si", 0.8333, 0.5, 0.1672], ["Si", 0.0, 0.8333, 0.1672], ["Si", 0.0, 0.3333, 0.1672], ["C", 1.0, 0.5, 0.181], ["C", 0.1667, 0.8333, 0.181], ["C", 0.0, 0.0, 0.181], ["C", 0.1667, 0.3333, 0.181], ["C", 0.3333, 0.6667, 0.181], ["C", 0.3333, 0.1667, 0.181], ["C", 0.5, 0.5, 0.181], ["C", 0.6667, 0.8333, 0.181], ["C", 0.5, 1.0, 0.181], ["C", 0.6667, 0.3333, 0.181], ["C", 0.8333, 0.6667, 0.181], ["C", 0.8333, 0.1667, 0.181], ["Si", 1.0, 0.5, 0.2229], ["Si", 0.1667, 0.8333, 0.2229], ["Si", 0.0, 0.0, 0.2229], ["Si", 0.1667, 0.3333, 0.2229], ["Si", 0.3333, 0.6667, 0.2229], ["Si", 0.3333, 0.1667, 0.2229], ["Si", 0.5, 0.5, 0.2229], ["Si", 0.6667, 0.8333, 0.2229], ["Si", 0.5, 1.0, 0.2229], ["Si", 0.6667, 0.3333, 0.2229], ["Si", 0.8333, 0.6667, 0.2229], ["Si", 0.8333, 0.1667, 0.2229], ["C", 0.1667, 0.6667, 0.2368], ["C", 0.3333, 0.0, 0.2368], ["C", 0.1667, 0.1667, 0.2368], ["C", 0.3333, 0.5, 0.2368], ["C", 0.5, 0.8333, 0.2368], ["C", 0.5, 0.3333, 0.2368], ["C", 0.6667, 0.6667, 0.2368], ["C", 0.8333, 0.0, 0.2368], ["C", 0.6667, 0.1667, 0.2368], ["C", 0.8333, 0.5, 0.2368], ["C", 0.0, 0.8333, 0.2368], ["C", 0.0, 0.3333, 0.2368], ["H", 0.1667, 0.6667, 0.2605], ["H", 0.3333, 0.0, 0.2605], ["H", 0.1667, 0.1667, 0.2605], ["H", 0.3333, 0.5, 0.2605], ["H", 0.5, 0.8333, 0.2605], ["H", 0.5, 0.3333, 0.2605], ["H", 0.6667, 0.6667, 0.2605], ["H", 0.8333, 0.0, 0.2605], ["H", 0.6667, 0.1667, 0.2605], ["H", 0.8333, 0.5, 0.2605], ["H", 0.0, 0.8333, 0.2605], ["H", 0.0, 0.3333, 0.2605], ["Si", 0.1764, 0.6765, 0.6545], ["O", 0.7459, 0.0351, 0.9161], ["Al", 0.2654, 0.7491, 0.8866], ["O", 0.9721, 0.8914, 0.8618], ["Al", 0.1844, 0.1721, 0.6578], ["N", 0.4327, 0.1994, 0.7647], ["O", 0.4539, 0.612, 0.6957], ["Al", 0.3413, 0.0056, 0.7578], ["O", 0.506, 0.0311, 0.9658], ["O", 0.4459, 0.928, 0.7764], ["O", 0.851, 0.1744, 0.6441], ["O", 0.0436, 0.1872, 0.8395], ["Si", 0.3435, 0.4249, 0.9413], ["Si", 0.508, 0.1736, 0.9518], ["Si", 0.6574, 0.8281, 0.8321], ["Si", 0.3039, 0.0049, 0.84], ["Al", 0.961, 0.0494, 0.8645], ["O", 0.0061, 0.0865, 0.9031], ["Al", 0.3455, 0.6965, 0.7077], ["O", 0.5728, 0.0651, 0.8738], ["O", 0.6703, 0.6051, 0.687], ["O", 0.6805, 0.9339, 0.8053], ["Si", 0.3752, 0.5968, 0.8154], ["O", 0.1694, 0.8199, 0.6437], ["O", 0.6081, 0.8047, 0.9625], ["O", 0.9997, 0.7205, 0.8211], ["O", 0.5185, 0.0011, 0.6415], ["Si", 0.8852, 0.742, 0.8447], ["O", 0.358, 0.1648, 0.9657], ["N", 0.0109, 0.5281, 0.9628], ["O", 0.81, 0.6566, 0.9651], ["O", 0.254, 0.4321, 0.8255], ["Al", 0.7951, 0.2828, 0.719], ["O", 0.4504, 0.1081, 0.821], ["Si", 0.7821, 0.9746, 0.7269], ["O", 0.4908, 0.5005, 0.6424], ["N", 0.8447, 0.4726, 0.701], ["O", 0.007, 0.2831, 0.7865], ["Al", 0.9985, 0.4554, 0.6843], ["O", 0.8419, 0.6677, 0.6431], ["Al", 0.0762, 0.2175, 0.7252], ["N", 0.002, 0.0643, 0.958], ["O", 0.6831, 0.2021, 0.7929], ["Al", 0.6359, 0.0218, 0.7786], ["O", 0.7908, 0.9831, 0.6918], ["O", 0.4939, 0.4768, 0.9647], ["N", 0.3407, 0.7016, 0.6435], ["O", 0.3957, 0.5707, 0.9245], ["O", 0.1759, 0.9954, 0.8193], ["O", 0.497, 0.169, 0.9172], ["Si", 0.4997, 0.8526, 0.6563], ["Si", 0.4015, 0.2972, 0.7363], ["O", 0.7434, 0.9436, 0.8616], ["Si", 0.5066, 0.1688, 0.8817], ["O", 0.6642, 0.5214, 0.9118], ["O", 0.3818, 0.9921, 0.7222], ["N", 0.6583, 0.3552, 0.6473], ["Al", 0.8788, 0.3414, 0.7905], ["Al", 0.1437, 0.1268, 0.929], ["N", 0.2661, 0.6649, 0.8054], ["O", 0.955, 0.8825, 0.7822], ["N", 0.9777, 0.4227, 0.8282], ["O", 0.1722, 0.6343, 0.6908], ["Al", 0.5948, 0.6287, 0.7207], ["Al", 0.4657, 0.7504, 0.9357], ["Si", 0.5384, 0.2323, 0.7955], ["O", 0.4897, 0.5943, 0.7928], ["O", 0.6208, 0.1781, 0.696], ["Al", 0.8893, 0.3713, 0.9396], ["O", 0.2103, 0.3718, 0.9649], ["Si", 0.7378, 0.4732, 0.8874], ["N", 0.0257, 0.5181, 0.6454], ["Al", 0.8753, 0.5643, 0.7367], ["Al", 0.5977, 0.5253, 0.7819], ["O", 0.7465, 0.7392, 0.829], ["Al", 0.1184, 0.628, 0.8317], ["Si", 0.8605, 0.7875, 0.7534], ["O", 0.4327, 0.2751, 0.7022], ["O", 0.1827, 0.3243, 0.6429], ["Si", 0.7183, 0.0631, 0.8816], ["N", 0.7152, 0.7988, 0.7405], ["N", 0.486, 0.8671, 0.6927], ["O", 0.8552, 0.4296, 0.9021], ["O", 0.8309, 0.1898, 0.963], ["N", 0.1854, 0.836, 0.7728], ["O", 0.3143, 0.6849, 0.7453], ["N", 0.622, 0.7967, 0.6461], ["Al", 0.5129, 0.235, 0.6718], ["O", 0.3016, 0.2846, 0.9216], ["O", 0.0201, 0.0263, 0.6429], ["Si", 0.0822, 0.8627, 0.7963], ["O", 0.3439, 0.1683, 0.6455], ["O", 0.5268, 0.472, 0.744], ["O", 0.8346, 0.5995, 0.8645], ["O", 0.3101, 0.7001, 0.9639], ["O", 0.1362, 0.5767, 0.8695], ["O", 0.259, 0.8415, 0.8524], ["Si", 0.5381, 0.0183, 0.7122], ["Si", 0.2969, 0.7613, 0.7745], ["N", 0.664, 0.3356, 0.9622], ["O", 0.1613, 0.8322, 0.9667], ["O", 0.4287, 0.8218, 0.9054], ["O", 0.9383, 0.0625, 0.7429], ["O", 0.2466, 0.284, 0.7415], ["N", 0.9649, 0.2912, 0.7045], ["O", 0.989, 0.2996, 0.9225], ["O", 0.8603, 0.4077, 0.7556], ["O", 0.3402, 0.0997, 0.8707], ["O", 0.6152, 0.331, 0.8704], ["Al", 0.9274, 0.1346, 0.6742], ["O", 0.9544, 0.7525, 0.7303], ["Si", 0.0784, 0.3256, 0.8193], ["Si", 0.1484, 0.69, 0.9499], ["Al", 0.6679, 0.5079, 0.9489], ["O", 0.0977, 0.1532, 0.6907], ["O", 0.1478, 0.7216, 0.9162], ["Si", 0.5615, 0.6349, 0.6648], ["Si", 0.9077, 0.1274, 0.9328], ["Al", 0.9643, 0.4017, 0.8712], ["O", 0.778, 0.6151, 0.7673], ["Al", 0.7725, 0.5237, 0.6682], ["N", 0.6805, 0.059, 0.7384], ["O", 0.4903, 0.7121, 0.8412], ["O", 0.6014, 0.397, 0.8052], ["O", 0.8555, 0.2119, 0.8717]]}, "structure_after_r2scan": {"lattice_angstrom": [[9.228, 5.328, 0.0], [-9.228, 5.328, 0.0], [0.0, 0.0, 45.188]], "sites_fractional": [["Si", 0.0007, 0.4944, 0.6071], ["Si", 0.1668, 0.8294, 0.6067], ["Si", 0.001, 0.9999, 0.6065], ["Si", 0.1708, 0.3312, 0.6068], ["Si", 0.3351, 0.6675, 0.6046], ["Si", 0.3393, 0.1641, 0.6061], ["Si", 0.4992, 0.496, 0.6051], ["Si", 0.6634, 0.8219, 0.6069], ["Si", 0.5066, 0.9998, 0.6048], ["Si", 0.6676, 0.3345, 0.6094], ["Si", 0.8368, 0.6623, 0.6071], ["Si", 0.8368, 0.164, 0.6084], ["C", 0.1658, 0.6638, 0.5918], ["C", 0.3358, 0.9966, 0.5933], ["C", 0.1712, 0.1642, 0.5924], ["C", 0.3344, 0.4995, 0.5923], ["C", 0.5036, 0.8322, 0.5913], ["C", 0.5009, 0.3306, 0.5926], ["C", 0.669, 0.6614, 0.5925], ["C", 0.8309, 0.994, 0.5937], ["C", 0.6711, 0.1687, 0.5937], ["C", 0.8349, 0.496, 0.5931], ["C", 0.0019, 0.8328, 0.5935], ["C", 0.0024, 0.3294, 0.5932], ["Si", 0.1659, 0.6659, 0.5506], ["Si", 0.3333, 0.9993, 0.5509], ["Si", 0.1678, 0.1664, 0.5508], ["Si", 0.333, 0.4997, 0.5506], ["Si", 0.5011, 0.8333, 0.5502], ["Si", 0.5002, 0.3328, 0.5509], ["Si", 0.6674, 0.666, 0.5508], ["Si", 0.8323, 0.9986, 0.5514], ["Si", 0.6683, 0.168, 0.5515], ["Si", 0.8332, 0.4986, 0.5514], ["Si", 0.0002, 0.8331, 0.5512], ["Si", 0.0002, 0.3326, 0.5513], ["C", 0.1667, 0.5, 0.5369], ["C", 0.3333, 0.8333, 0.5369], ["C", 0.1667, 1.0, 0.5369], ["C", 0.3333, 0.3333, 0.5369], ["C", 0.5, 0.6667, 0.5369], ["C", 0.5, 0.1667, 0.5369], ["C", 0.6667, 0.5, 0.5369], ["C", 0.8333, 0.8333, 0.5369], ["C", 0.6667, 1.0, 0.5369], ["C", 0.8333, 0.3333, 0.5369], ["C", 0.0, 0.6667, 0.5369], ["C", 0.0, 0.1667, 0.5369], ["Si", 0.1667, 0.5, 0.495], ["Si", 0.3333, 0.8333, 0.495], ["Si", 0.1667, 1.0, 0.495], ["Si", 0.3333, 0.3333, 0.495], ["Si", 0.5, 0.6667, 0.495], ["Si", 0.5, 0.1667, 0.495], ["Si", 0.6667, 0.5, 0.495], ["Si", 0.8333, 0.8333, 0.495], ["Si", 0.6667, 1.0, 0.495], ["Si", 0.8333, 0.3333, 0.495], ["Si", 0.0, 0.6667, 0.495], ["Si", 0.0, 0.1667, 0.495], ["C", 0.1667, 0.6667, 0.481], ["C", 0.3333, 0.0, 0.481], ["C", 0.1667, 0.1667, 0.481], ["C", 0.3333, 0.5, 0.481], ["C", 0.5, 0.8333, 0.481], ["C", 0.5, 0.3333, 0.481], ["C", 0.6667, 0.6667, 0.481], ["C", 0.8333, 0.0, 0.481], ["C", 0.6667, 0.1667, 0.481], ["C", 0.8333, 0.5, 0.481], ["C", 0.0, 0.8333, 0.481], ["C", 0.0, 0.3333, 0.481], ["Si", 0.1667, 0.6667, 0.4393], ["Si", 0.3333, 0.0, 0.4393], ["Si", 0.1667, 0.1667, 0.4393], ["Si", 0.3333, 0.5, 0.4393], ["Si", 0.5, 0.8333, 0.4393], ["Si", 0.5, 0.3333, 0.4393], ["Si", 0.6667, 0.6667, 0.4393], ["Si", 0.8333, 0.0, 0.4393], ["Si", 0.6667, 0.1667, 0.4393], ["Si", 0.8333, 0.5, 0.4393], ["Si", 0.0, 0.8333, 0.4393], ["Si", 0.0, 0.3333, 0.4393], ["C", 1.0, 0.5, 0.4255], ["C", 0.1667, 0.8333, 0.4255], ["C", 0.0, 0.0, 0.4255], ["C", 0.1667, 0.3333, 0.4255], ["C", 0.3333, 0.6667, 0.4255], ["C", 0.3333, 0.1667, 0.4255], ["C", 0.5, 0.5, 0.4255], ["C", 0.6667, 0.8333, 0.4255], ["C", 0.5, 1.0, 0.4255], ["C", 0.6667, 0.3333, 0.4255], ["C", 0.8333, 0.6667, 0.4255], ["C", 0.8333, 0.1667, 0.4255], ["Si", 1.0, 0.5, 0.3836], ["Si", 0.1667, 0.8333, 0.3836], ["Si", 0.0, 0.0, 0.3836], ["Si", 0.1667, 0.3333, 0.3836], ["Si", 0.3333, 0.6667, 0.3836], ["Si", 0.3333, 0.1667, 0.3836], ["Si", 0.5, 0.5, 0.3836], ["Si", 0.6667, 0.8333, 0.3836], ["Si", 0.5, 1.0, 0.3836], ["Si", 0.6667, 0.3333, 0.3836], ["Si", 0.8333, 0.6667, 0.3836], ["Si", 0.8333, 0.1667, 0.3836], ["C", 0.1667, 0.6667, 0.3696], ["C", 0.3333, 0.0, 0.3696], ["C", 0.1667, 0.1667, 0.3696], ["C", 0.3333, 0.5, 0.3696], ["C", 0.5, 0.8333, 0.3696], ["C", 0.5, 0.3333, 0.3696], ["C", 0.6667, 0.6667, 0.3696], ["C", 0.8333, 0.0, 0.3696], ["C", 0.6667, 0.1667, 0.3696], ["C", 0.8333, 0.5, 0.3696], ["C", 0.0, 0.8333, 0.3696], ["C", 0.0, 0.3333, 0.3696], ["H", 0.1667, 0.6667, 0.3459], ["H", 0.3333, 0.0, 0.3459], ["H", 0.1667, 0.1667, 0.3459], ["H", 0.3333, 0.5, 0.3459], ["H", 0.5, 0.8333, 0.3459], ["H", 0.5, 0.3333, 0.3459], ["H", 0.6667, 0.6667, 0.3459], ["H", 0.8333, 0.0, 0.3459], ["H", 0.6667, 0.1667, 0.3459], ["H", 0.8333, 0.5, 0.3459], ["H", 0.0, 0.8333, 0.3459], ["H", 0.0, 0.3333, 0.3459], ["Si", 0.9986, 0.5028, 0.9999], ["Si", 0.1617, 0.8353, 0.0016], ["Si", 0.9962, 0.0115, 0.9954], ["Si", 0.1717, 0.3403, 0.9999], ["Si", 0.3278, 0.6739, 0.0008], ["Si", 0.3317, 0.1642, 0.0016], ["Si", 0.4971, 0.4982, 0.0018], ["Si", 0.6526, 0.8268, 0.9971], ["Si", 0.4988, 0.0031, 0.0018], ["Si", 0.6666, 0.3344, 0.001], ["Si", 0.8297, 0.6682, 0.9997], ["Si", 0.8311, 0.1696, 0.9986], ["C", 0.1622, 0.6682, 0.0151], ["C", 0.3303, 0.9993, 0.0152], ["C", 0.1661, 0.1695, 0.0127], ["C", 0.3345, 0.5076, 0.0137], ["C", 0.4959, 0.8356, 0.014], ["C", 0.4976, 0.3325, 0.0149], ["C", 0.6625, 0.6673, 0.0136], ["C", 0.8254, 0.9983, 0.0107], ["C", 0.6673, 0.169, 0.0145], ["C", 0.8322, 0.5018, 0.0141], ["C", 0.9958, 0.8404, 0.012], ["C", 0.0005, 0.3345, 0.0128], ["Si", 0.1658, 0.6666, 0.0563], ["Si", 0.3326, 0.9995, 0.0564], ["Si", 0.166, 0.1664, 0.0552], ["Si", 0.3338, 0.5018, 0.0559], ["Si", 0.4995, 0.8337, 0.0558], ["Si", 0.4998, 0.3331, 0.0563], ["Si", 0.666, 0.6671, 0.0555], ["Si", 0.8317, 0.999, 0.0543], ["Si", 0.6674, 0.1672, 0.056], ["Si", 0.8332, 0.5001, 0.0557], ["Si", 0.9988, 0.8352, 0.0548], ["Si", 1.0, 0.3333, 0.0552], ["C", 0.1667, 0.5, 0.0695], ["C", 0.3333, 0.8333, 0.0695], ["C", 0.1667, 1.0, 0.0695], ["C", 0.3333, 0.3333, 0.0695], ["C", 0.5, 0.6667, 0.0695], ["C", 0.5, 0.1667, 0.0695], ["C", 0.6667, 0.5, 0.0695], ["C", 0.8333, 0.8333, 0.0695], ["C", 0.6667, 1.0, 0.0695], ["C", 0.8333, 0.3333, 0.0695], ["C", 0.0, 0.6667, 0.0695], ["C", 0.0, 0.1667, 0.0695], ["Si", 0.1667, 0.5, 0.1114], ["Si", 0.3333, 0.8333, 0.1114], ["Si", 0.1667, 1.0, 0.1114], ["Si", 0.3333, 0.3333, 0.1114], ["Si", 0.5, 0.6667, 0.1114], ["Si", 0.5, 0.1667, 0.1114], ["Si", 0.6667, 0.5, 0.1114], ["Si", 0.8333, 0.8333, 0.1114], ["Si", 0.6667, 1.0, 0.1114], ["Si", 0.8333, 0.3333, 0.1114], ["Si", 0.0, 0.6667, 0.1114], ["Si", 0.0, 0.1667, 0.1114], ["C", 0.1667, 0.6667, 0.1254], ["C", 0.3333, 0.0, 0.1254], ["C", 0.1667, 0.1667, 0.1254], ["C", 0.3333, 0.5, 0.1254], ["C", 0.5, 0.8333, 0.1254], ["C", 0.5, 0.3333, 0.1254], ["C", 0.6667, 0.6667, 0.1254], ["C", 0.8333, 0.0, 0.1254], ["C", 0.6667, 0.1667, 0.1254], ["C", 0.8333, 0.5, 0.1254], ["C", 0.0, 0.8333, 0.1254], ["C", 0.0, 0.3333, 0.1254], ["Si", 0.1667, 0.6667, 0.1672], ["Si", 0.3333, 0.0, 0.1672], ["Si", 0.1667, 0.1667, 0.1672], ["Si", 0.3333, 0.5, 0.1672], ["Si", 0.5, 0.8333, 0.1672], ["Si", 0.5, 0.3333, 0.1672], ["Si", 0.6667, 0.6667, 0.1672], ["Si", 0.8333, 0.0, 0.1672], ["Si", 0.6667, 0.1667, 0.1672], ["Si", 0.8333, 0.5, 0.1672], ["Si", 0.0, 0.8333, 0.1672], ["Si", 0.0, 0.3333, 0.1672], ["C", 1.0, 0.5, 0.181], ["C", 0.1667, 0.8333, 0.181], ["C", 0.0, 0.0, 0.181], ["C", 0.1667, 0.3333, 0.181], ["C", 0.3333, 0.6667, 0.181], ["C", 0.3333, 0.1667, 0.181], ["C", 0.5, 0.5, 0.181], ["C", 0.6667, 0.8333, 0.181], ["C", 0.5, 1.0, 0.181], ["C", 0.6667, 0.3333, 0.181], ["C", 0.8333, 0.6667, 0.181], ["C", 0.8333, 0.1667, 0.181], ["Si", 1.0, 0.5, 0.2229], ["Si", 0.1667, 0.8333, 0.2229], ["Si", 0.0, 0.0, 0.2229], ["Si", 0.1667, 0.3333, 0.2229], ["Si", 0.3333, 0.6667, 0.2229], ["Si", 0.3333, 0.1667, 0.2229], ["Si", 0.5, 0.5, 0.2229], ["Si", 0.6667, 0.8333, 0.2229], ["Si", 0.5, 1.0, 0.2229], ["Si", 0.6667, 0.3333, 0.2229], ["Si", 0.8333, 0.6667, 0.2229], ["Si", 0.8333, 0.1667, 0.2229], ["C", 0.1667, 0.6667, 0.2368], ["C", 0.3333, 0.0, 0.2368], ["C", 0.1667, 0.1667, 0.2368], ["C", 0.3333, 0.5, 0.2368], ["C", 0.5, 0.8333, 0.2368], ["C", 0.5, 0.3333, 0.2368], ["C", 0.6667, 0.6667, 0.2368], ["C", 0.8333, 0.0, 0.2368], ["C", 0.6667, 0.1667, 0.2368], ["C", 0.8333, 0.5, 0.2368], ["C", 0.0, 0.8333, 0.2368], ["C", 0.0, 0.3333, 0.2368], ["H", 0.1667, 0.6667, 0.2605], ["H", 0.3333, 0.0, 0.2605], ["H", 0.1667, 0.1667, 0.2605], ["H", 0.3333, 0.5, 0.2605], ["H", 0.5, 0.8333, 0.2605], ["H", 0.5, 0.3333, 0.2605], ["H", 0.6667, 0.6667, 0.2605], ["H", 0.8333, 0.0, 0.2605], ["H", 0.6667, 0.1667, 0.2605], ["H", 0.8333, 0.5, 0.2605], ["H", 0.0, 0.8333, 0.2605], ["H", 0.0, 0.3333, 0.2605], ["Si", 0.1739, 0.6685, 0.6546], ["O", 0.7523, 0.0141, 0.9163], ["Al", 0.2668, 0.7251, 0.8859], ["O", 0.9684, 0.8686, 0.8611], ["Al", 0.1882, 0.168, 0.6573], ["N", 0.4306, 0.1739, 0.7642], ["O", 0.4542, 0.5962, 0.695], ["Al", 0.3379, 0.9788, 0.7576], ["O", 0.5022, 0.0231, 0.9655], ["O", 0.4437, 0.9, 0.7756], ["O", 0.8501, 0.1641, 0.6439], ["O", 0.0434, 0.153, 0.8366], ["Si", 0.3422, 0.4183, 0.9409], ["Si", 0.5025, 0.1644, 0.9516], ["Si", 0.6528, 0.7978, 0.8322], ["Si", 0.3049, 0.9781, 0.8395], ["Al", 0.9629, 0.0305, 0.8646], ["O", 0.0171, 0.0692, 0.9032], ["Al", 0.3449, 0.6787, 0.7071], ["O", 0.5821, 0.0528, 0.8741], ["O", 0.6705, 0.5902, 0.6864], ["O", 0.6752, 0.9023, 0.805], ["Si", 0.3713, 0.5664, 0.8145], ["O", 0.1667, 0.8118, 0.6436], ["O", 0.6069, 0.7973, 0.9623], ["O", 0.9977, 0.6941, 0.8208], ["O", 0.5161, 0.9915, 0.6415], ["Si", 0.8843, 0.7175, 0.8446], ["O", 0.3474, 0.1517, 0.9646], ["N", 0.0117, 0.5179, 0.9618], ["O", 0.807, 0.6492, 0.9644], ["O", 0.2511, 0.4015, 0.8243], ["Al", 0.7971, 0.2642, 0.7182], ["O", 0.4504, 0.0795, 0.8202], ["Si", 0.7827, 0.9531, 0.726], ["O", 0.4924, 0.4944, 0.6416], ["N", 0.8442, 0.4534, 0.7003], ["O", 0.005, 0.259, 0.7851], ["Al", 0.9987, 0.4381, 0.6833], ["O", 0.8372, 0.6562, 0.6427], ["Al", 0.0753, 0.199, 0.7246], ["N", 0.0056, 0.055, 0.9577], ["O", 0.6812, 0.1749, 0.7919], ["Al", 0.6337, 0.9933, 0.7783], ["O", 0.793, 0.9633, 0.6909], ["O", 0.4929, 0.4725, 0.9639], ["N", 0.3373, 0.695, 0.6427], ["O", 0.3935, 0.5625, 0.9235], ["O", 0.1771, 0.9685, 0.8188], ["O", 0.4904, 0.1514, 0.9169], ["Si", 0.4971, 0.8412, 0.6558], ["Si", 0.3995, 0.2731, 0.7362], ["O", 0.7339, 0.9104, 0.8619], ["Si", 0.5069, 0.1487, 0.8817], ["O", 0.6695, 0.5045, 0.9111], ["O", 0.3798, 0.9713, 0.7219], ["N", 0.6576, 0.3435, 0.6469], ["Al", 0.8759, 0.3156, 0.7901], ["Al", 0.155, 0.1163, 0.9304], ["N", 0.2617, 0.634, 0.8046], ["O", 0.9558, 0.8583, 0.7818], ["N", 0.976, 0.3908, 0.8283], ["O", 0.1719, 0.6204, 0.6904], ["Al", 0.5915, 0.6054, 0.7204], ["Al", 0.4661, 0.7416, 0.9356], ["Si", 0.5372, 0.2056, 0.7949], ["O", 0.4856, 0.5655, 0.7916], ["O", 0.6209, 0.1593, 0.6959], ["Al", 0.9034, 0.3582, 0.9386], ["O", 0.2088, 0.3655, 0.9644], ["Si", 0.7391, 0.4499, 0.887], ["N", 0.0238, 0.5111, 0.645], ["Al", 0.8751, 0.5428, 0.7363], ["Al", 0.5968, 0.4989, 0.7814], ["O", 0.7431, 0.7098, 0.8287], ["Al", 0.1157, 0.5961, 0.8316], ["Si", 0.8592, 0.765, 0.7531], ["O", 0.4313, 0.2534, 0.7018], ["O", 0.1845, 0.3194, 0.6425], ["Si", 0.7187, 0.035, 0.8817], ["N", 0.7154, 0.777, 0.7395], ["N", 0.4846, 0.8504, 0.6922], ["O", 0.8522, 0.3981, 0.9011], ["O", 0.8376, 0.1875, 0.9618], ["N", 0.1823, 0.8078, 0.7722], ["O", 0.3127, 0.6594, 0.7447], ["N", 0.6191, 0.7862, 0.6451], ["Al", 0.5155, 0.2196, 0.6715], ["O", 0.3036, 0.2797, 0.921], ["O", 0.0166, 0.0266, 0.6423], ["Si", 0.0811, 0.8355, 0.7961], ["O", 0.3434, 0.1602, 0.6445], ["O", 0.5267, 0.4478, 0.7434], ["O", 0.8382, 0.5748, 0.8641], ["O", 0.3103, 0.6929, 0.9633], ["O", 0.138, 0.5494, 0.8695], ["O", 0.261, 0.8151, 0.8516], ["Si", 0.5376, 0.9995, 0.7123], ["Si", 0.2941, 0.7337, 0.7741], ["N", 0.6533, 0.3252, 0.9622], ["O", 0.1588, 0.8226, 0.9655], ["O", 0.4328, 0.8092, 0.9041], ["O", 0.9393, 0.0403, 0.7417], ["O", 0.2458, 0.2627, 0.741], ["N", 0.966, 0.273, 0.7033], ["O", 0.9969, 0.2838, 0.9201], ["O", 0.8596, 0.386, 0.7553], ["O", 0.3419, 0.0749, 0.8698], ["O", 0.613, 0.3107, 0.8698], ["Al", 0.9286, 0.1137, 0.6725], ["O", 0.9528, 0.7306, 0.7297], ["Si", 0.0759, 0.2951, 0.818], ["Si", 0.1489, 0.6802, 0.9494], ["Al", 0.667, 0.4986, 0.9483], ["O", 0.1012, 0.1383, 0.6902], ["O", 0.1505, 0.7044, 0.9152], ["Si", 0.5662, 0.6267, 0.6643], ["Si", 0.9168, 0.1112, 0.9313], ["Al", 0.9684, 0.3694, 0.8716], ["O", 0.7761, 0.5918, 0.7666], ["Al", 0.7747, 0.5112, 0.6677], ["N", 0.68, 0.0358, 0.7379], ["O", 0.4852, 0.6799, 0.8405], ["O", 0.6029, 0.371, 0.8043], ["O", 0.866, 0.1749, 0.8709]]}, "definitions": "The barrier for holes is the channel's valence edge less the insulator's, and that for electrons is the insulator's conduction edge less the channel's. By our own rule, the glass's valence edge passes over one filled level for every 20 anions, which in oxides usually puts it 0.2 to 0.7 eV under the highest, and with nitrogen can put it further. Its conduction edge passes over up to as many empty levels that are spread over fewer than ten atoms.", "run_times": ["r²SCAN and HSE06 on the channel's crystal (8 atoms): 8 s on 16 vCPUs (Intel Xeon).", "melt, quench and vibrations of the glass with PET-MAD, 6 runs (124 atoms): 2,225 to 3,241 s each on 4 vCPUs (AMD EPYC).", "r²SCAN relaxation of the glass in the DFT code, 6 runs (124 atoms): 115 to 308 s each on 16 vCPUs (AMD EPYC, Intel Xeon).", "levels of the glass in the DFT code, once with HSE06 and twice with dielectric-dependent PBE0, 6 runs (124 atoms): 202 to 381 s each on 16 vCPUs (AMD EPYC, Intel Xeon).", "melt and quench of the insulator on the channel with PET-MAD, 10 runs (293 atoms): 526 to 2,030 s each on 16 vCPUs (AMD EPYC, Intel Xeon).", "r²SCAN relaxation of the stack in the DFT code, 10 runs (389 atoms): 219 to 579 s each on 16 vCPUs (Intel Xeon)."]}